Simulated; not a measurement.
{"material": "amorphous La₀.₅Mg₀.₅O₀.₉₁N₀.₂₃ on GaN", "family": "amorphous insulators on GaN and silicon carbide", "design": {"channel": "GaN", "host": "La", "guest": "Mg", "share": 0.5, "nitrogen": 0.2}, "what": "one periodic stack of amorphous La₀.₅Mg₀.₅O₀.₉₁N₀.₂₃ and GaN(0001), with two interfaces", "formula": "Ga120La26Mg26H18N134O53", "method": "Quenched from the melt with the learned potential PET-MAD, and partly relaxed in r²SCAN with the channel's inner planes held. The barriers use this stack's line-up, HSE06 edges for the channel, and dielectric-dependent PBE0 edges for the vibrating glass. The channel is two mirrored halves, whose backs are capped with hydrogen and face each other across a gap.", "check_against_measurements": {"summary": "Barriers for holes were compared with 18 photoemission values from three groups, mostly of simple oxides on GaN. A change of insulator within one group's values was 0.63 eV off, against 1.03 eV for predicting no change, but among the metal oxides alone it was hardly better than predicting no change. Barriers for electrons failed the same check (1.6 eV off, no better than no change), and oxynitrides, the interface's own dipole and the other properties are unchecked.", "properties": {"barrier for holes": {"bar": "missed, with an error in a change of 0.63 eV, where 0.5 was allowed and predicting no change gives 1.03", "least_change_taken_as_resolved": "0.65 eV"}}, "failed": {"barrier for electrons": "an error in a change of 1.63 eV, against a bar of 0.50 and 1.60 for predicting no change"}}, "known_limit": "Against 12 measured cases on GaN and SiC, ten of this method's conduction edges were within about 0.8 eV, as often high as low. MgO's was about 3 eV too low, and that of an oxide of Al and Ti 1.5 eV too high. So a change in the barrier for electrons between insulators was no better than predicting none.", "caveats": ["By our own rule, a cell is partly crystallised if its cations' strongest Bragg peak is over half a perfect crystal's. Glassy ones have 0.15 to 0.4 of it, and some lie between.", "The hybrid's gaps of these glasses can miss those of real films by about 2 eV either way. Silica's is 9.9 eV against a measured 8.9 (Afanas'ev and Stesmans, 2000), and MgO's barriers on GaN are 2.3 eV for holes and 0.1 for electrons, against a measured 1.2 and 2.8 (Supardan and colleagues, 2019)."], "why_null": "On GaN, this method put the conduction edge about 3 eV too low for MgO, and 1.5 eV too high for an oxide of Al and Ti, so it gives no barrier for electrons for insulators like those.", "against_photoemission": "This very pair wasn't compared. In the check's La₂O₃ on GaN, the barrier for holes is 0.97 eV below one group's measured value. In the check's MgO on GaN, the insulator's conduction edge over the channel's valence edge is 2.91 eV below one group's measured value, and the barrier for holes is 1.12 eV above one group's measured value. Nitrogen moves the valence edge, and this design may miss by another amount.", "quench_ps": 13.8, "partly_crystallised": false, "strongest_bragg_peak_of_the_cations": 0.37, "barriers_ev": {"electrons": null, "holes": -0.545}, "r2scan_gap_at_one_k_point_ev": 1.35, "largest_force_left_ev_angstrom": 0.24, "structure_from_learned_potential": {"lattice_angstrom": [[9.567, 5.524, 0.0], [-9.567, 5.524, 0.0], [0.0, 0.0, 48.237]], "sites_fractional": [["Ga", 0.0002, 0.5009, 0.5802], ["Ga", 0.1642, 0.8329, 0.5848], ["Ga", 0.0046, 0.0031, 0.5824], ["Ga", 0.1745, 0.3433, 0.5813], ["Ga", 0.3373, 0.6725, 0.5819], ["Ga", 0.3367, 0.1684, 0.574], ["Ga", 0.5027, 0.5041, 0.5833], ["Ga", 0.671, 0.8348, 0.5822], ["Ga", 0.5006, 0.0028, 0.5843], ["Ga", 0.6723, 0.3359, 0.5814], ["Ga", 0.8362, 0.6707, 0.5789], ["Ga", 0.8383, 0.168, 0.5829], ["N", 0.1685, 0.6701, 0.5691], ["N", 0.3314, 0.9977, 0.5691], ["N", 0.1703, 0.1727, 0.5686], ["N", 0.3378, 0.5063, 0.5679], ["N", 0.5045, 0.8381, 0.5692], ["N", 0.5048, 0.3358, 0.5682], ["N", 0.668, 0.6696, 0.5677], ["N", 0.8372, 0.0024, 0.5692], ["N", 0.6709, 0.1678, 0.5693], ["N", 0.8353, 0.5015, 0.5672], ["N", 0.0058, 0.8393, 0.5682], ["N", 0.0025, 0.3336, 0.5686], ["Ga", 0.1673, 0.6675, 0.5282], ["Ga", 0.333, 0.9969, 0.5276], ["Ga", 0.1651, 0.1672, 0.5271], ["Ga", 0.3343, 0.5013, 0.5278], ["Ga", 0.5009, 0.8338, 0.5284], ["Ga", 0.5027, 0.336, 0.5271], ["Ga", 0.6663, 0.6674, 0.5276], ["Ga", 0.8332, 0.0, 0.5282], ["Ga", 0.6672, 0.1663, 0.5285], ["Ga", 0.8336, 0.5, 0.5271], ["Ga", 0.0017, 0.8346, 0.5279], ["Ga", 0.9997, 0.3329, 0.5278], ["N", 0.0, 0.5, 0.5146], ["N", 0.1667, 0.8333, 0.5146], ["N", 0.0, 0.0, 0.5146], ["N", 0.1667, 0.3333, 0.5146], ["N", 0.3333, 0.6667, 0.5146], ["N", 0.3333, 0.1667, 0.5146], ["N", 0.5, 0.5, 0.5146], ["N", 0.6667, 0.8333, 0.5146], ["N", 0.5, 0.0, 0.5146], ["N", 0.6667, 0.3333, 0.5146], ["N", 0.8333, 0.6667, 0.5146], ["N", 0.8333, 0.1667, 0.5146], ["Ga", 0.0, 0.5, 0.474], ["Ga", 0.1667, 0.8333, 0.474], ["Ga", 0.0, 0.0, 0.474], ["Ga", 0.1667, 0.3333, 0.474], ["Ga", 0.3333, 0.6667, 0.474], ["Ga", 0.3333, 0.1667, 0.474], ["Ga", 0.5, 0.5, 0.474], ["Ga", 0.6667, 0.8333, 0.474], ["Ga", 0.5, 0.0, 0.474], ["Ga", 0.6667, 0.3333, 0.474], ["Ga", 0.8333, 0.6667, 0.474], ["Ga", 0.8333, 0.1667, 0.474], ["N", 0.1667, 0.6667, 0.4607], ["N", 0.3333, 1.0, 0.4607], ["N", 0.1667, 0.1667, 0.4607], ["N", 0.3333, 0.5, 0.4607], ["N", 0.5, 0.8333, 0.4607], ["N", 0.5, 0.3333, 0.4607], ["N", 0.6667, 0.6667, 0.4607], ["N", 0.8333, 1.0, 0.4607], ["N", 0.6667, 0.1667, 0.4607], ["N", 0.8333, 0.5, 0.4607], ["N", 0.0, 0.8333, 0.4607], ["N", 1.0, 0.3333, 0.4607], ["Ga", 0.1667, 0.6667, 0.4201], ["Ga", 0.3333, 1.0, 0.4201], ["Ga", 0.1667, 0.1667, 0.4201], ["Ga", 0.3333, 0.5, 0.4201], ["Ga", 0.5, 0.8333, 0.4201], ["Ga", 0.5, 0.3333, 0.4201], ["Ga", 0.6667, 0.6667, 0.4201], ["Ga", 0.8333, 1.0, 0.4201], ["Ga", 0.6667, 0.1667, 0.4201], ["Ga", 0.8333, 0.5, 0.4201], ["Ga", 0.0, 0.8333, 0.4201], ["Ga", 1.0, 0.3333, 0.4201], ["N", 0.0, 0.5, 0.4069], ["N", 0.1667, 0.8333, 0.4069], ["N", 0.0, 0.0, 0.4069], ["N", 0.1667, 0.3333, 0.4069], ["N", 0.3333, 0.6667, 0.4069], ["N", 0.3333, 0.1667, 0.4069], ["N", 0.5, 0.5, 0.4069], ["N", 0.6667, 0.8333, 0.4069], ["N", 0.5, 0.0, 0.4069], ["N", 0.6667, 0.3333, 0.4069], ["N", 0.8333, 0.6667, 0.4069], ["N", 0.8333, 0.1667, 0.4069], ["Ga", 0.0, 0.5, 0.3663], ["Ga", 0.1667, 0.8333, 0.3663], ["Ga", 0.0, 0.0, 0.3663], ["Ga", 0.1667, 0.3333, 0.3663], ["Ga", 0.3333, 0.6667, 0.3663], ["Ga", 0.3333, 0.1667, 0.3663], ["Ga", 0.5, 0.5, 0.3663], ["Ga", 0.6667, 0.8333, 0.3663], ["Ga", 0.5, 0.0, 0.3663], ["Ga", 0.6667, 0.3333, 0.3663], ["Ga", 0.8333, 0.6667, 0.3663], ["Ga", 0.8333, 0.1667, 0.3663], ["N", 0.1667, 0.6667, 0.353], ["N", 0.3333, 1.0, 0.353], ["N", 0.1667, 0.1667, 0.353], ["N", 0.3333, 0.5, 0.353], ["N", 0.5, 0.8333, 0.353], ["N", 0.5, 0.3333, 0.353], ["N", 0.6667, 0.6667, 0.353], ["N", 0.8333, 1.0, 0.353], ["N", 0.6667, 0.1667, 0.353], ["N", 0.8333, 0.5, 0.353], ["N", 0.0, 0.8333, 0.353], ["N", 1.0, 0.3333, 0.353], ["H", 0.3333, 1.0, 0.3319], ["H", 0.1667, 0.1667, 0.3319], ["H", 0.3333, 0.5, 0.3319], ["H", 0.5, 0.8333, 0.3319], ["H", 0.6667, 0.6667, 0.3319], ["H", 0.6667, 0.1667, 0.3319], ["H", 0.8333, 0.5, 0.3319], ["H", 0.0, 0.8333, 0.3319], ["H", 1.0, 0.3333, 0.3319], ["Ga", 0.9844, 0.4807, 0.0001], ["Ga", 0.154, 0.817, 0.9995], ["Ga", 0.0033, 0.0059, 0.9971], ["Ga", 0.1674, 0.3361, 0.0006], ["Ga", 0.3266, 0.6628, 0.9978], ["Ga", 0.3365, 0.1617, 0.0012], ["Ga", 0.5214, 0.4967, 0.0005], ["Ga", 0.6645, 0.8322, 0.9987], ["Ga", 0.4965, 0.9974, 0.0072], ["Ga", 0.6844, 0.3503, 0.9962], ["Ga", 0.8129, 0.6487, 0.0015], ["Ga", 0.8334, 0.1902, 0.9989], ["N", 0.1577, 0.6533, 0.0124], ["N", 0.3235, 0.988, 0.0132], ["N", 0.1693, 0.1659, 0.0125], ["N", 0.3442, 0.5017, 0.0105], ["N", 0.4957, 0.8291, 0.0124], ["N", 0.5008, 0.3233, 0.0142], ["N", 0.6653, 0.6727, 0.0157], ["N", 0.8332, 0.0093, 0.0088], ["N", 0.6594, 0.1666, 0.0132], ["N", 0.837, 0.5044, 0.0162], ["N", 0.9888, 0.8289, 0.0106], ["N", 0.0053, 0.3313, 0.016], ["Ga", 0.165, 0.6639, 0.0532], ["Ga", 0.3307, 0.9988, 0.0546], ["Ga", 0.1666, 0.1667, 0.0534], ["Ga", 0.3356, 0.5004, 0.0527], ["Ga", 0.4996, 0.8306, 0.0541], ["Ga", 0.5009, 0.3322, 0.0539], ["Ga", 0.6667, 0.6673, 0.055], ["Ga", 0.8339, 0.0021, 0.0521], ["Ga", 0.6678, 0.1693, 0.0541], ["Ga", 0.8337, 0.5002, 0.0551], ["Ga", 0.9976, 0.8326, 0.0528], ["Ga", 0.0008, 0.3335, 0.055], ["N", 0.0, 0.5, 0.0671], ["N", 0.1667, 0.8333, 0.0671], ["N", 0.0, 0.0, 0.0671], ["N", 0.1667, 0.3333, 0.0671], ["N", 0.3333, 0.6667, 0.0671], ["N", 0.3333, 0.1667, 0.0671], ["N", 0.5, 0.5, 0.0671], ["N", 0.6667, 0.8333, 0.0671], ["N", 0.5, 0.0, 0.0671], ["N", 0.6667, 0.3333, 0.0671], ["N", 0.8333, 0.6667, 0.0671], ["N", 0.8333, 0.1667, 0.0671], ["Ga", 0.0, 0.5, 0.1077], ["Ga", 0.1667, 0.8333, 0.1077], ["Ga", 0.0, 0.0, 0.1077], ["Ga", 0.1667, 0.3333, 0.1077], ["Ga", 0.3333, 0.6667, 0.1077], ["Ga", 0.3333, 0.1667, 0.1077], ["Ga", 0.5, 0.5, 0.1077], ["Ga", 0.6667, 0.8333, 0.1077], ["Ga", 0.5, 0.0, 0.1077], ["Ga", 0.6667, 0.3333, 0.1077], ["Ga", 0.8333, 0.6667, 0.1077], ["Ga", 0.8333, 0.1667, 0.1077], ["N", 0.1667, 0.6667, 0.121], ["N", 0.3333, 1.0, 0.121], ["N", 0.1667, 0.1667, 0.121], ["N", 0.3333, 0.5, 0.121], ["N", 0.5, 0.8333, 0.121], ["N", 0.5, 0.3333, 0.121], ["N", 0.6667, 0.6667, 0.121], ["N", 0.8333, 1.0, 0.121], ["N", 0.6667, 0.1667, 0.121], ["N", 0.8333, 0.5, 0.121], ["N", 0.0, 0.8333, 0.121], ["N", 1.0, 0.3333, 0.121], ["Ga", 0.1667, 0.6667, 0.1615], ["Ga", 0.3333, 1.0, 0.1615], ["Ga", 0.1667, 0.1667, 0.1615], ["Ga", 0.3333, 0.5, 0.1615], ["Ga", 0.5, 0.8333, 0.1615], ["Ga", 0.5, 0.3333, 0.1615], ["Ga", 0.6667, 0.6667, 0.1615], ["Ga", 0.8333, 1.0, 0.1615], ["Ga", 0.6667, 0.1667, 0.1615], ["Ga", 0.8333, 0.5, 0.1615], ["Ga", 0.0, 0.8333, 0.1615], ["Ga", 1.0, 0.3333, 0.1615], ["N", 0.0, 0.5, 0.1748], ["N", 0.1667, 0.8333, 0.1748], ["N", 0.0, 0.0, 0.1748], ["N", 0.1667, 0.3333, 0.1748], ["N", 0.3333, 0.6667, 0.1748], ["N", 0.3333, 0.1667, 0.1748], ["N", 0.5, 0.5, 0.1748], ["N", 0.6667, 0.8333, 0.1748], ["N", 0.5, 0.0, 0.1748], ["N", 0.6667, 0.3333, 0.1748], ["N", 0.8333, 0.6667, 0.1748], ["N", 0.8333, 0.1667, 0.1748], ["Ga", 0.0, 0.5, 0.2154], ["Ga", 0.1667, 0.8333, 0.2154], ["Ga", 0.0, 0.0, 0.2154], ["Ga", 0.1667, 0.3333, 0.2154], ["Ga", 0.3333, 0.6667, 0.2154], ["Ga", 0.3333, 0.1667, 0.2154], ["Ga", 0.5, 0.5, 0.2154], ["Ga", 0.6667, 0.8333, 0.2154], ["Ga", 0.5, 0.0, 0.2154], ["Ga", 0.6667, 0.3333, 0.2154], ["Ga", 0.8333, 0.6667, 0.2154], ["Ga", 0.8333, 0.1667, 0.2154], ["N", 0.1667, 0.6667, 0.2286], ["N", 0.3333, 1.0, 0.2286], ["N", 0.1667, 0.1667, 0.2286], ["N", 0.3333, 0.5, 0.2286], ["N", 0.5, 0.8333, 0.2286], ["N", 0.5, 0.3333, 0.2286], ["N", 0.6667, 0.6667, 0.2286], ["N", 0.8333, 1.0, 0.2286], ["N", 0.6667, 0.1667, 0.2286], ["N", 0.8333, 0.5, 0.2286], ["N", 0.0, 0.8333, 0.2286], ["N", 1.0, 0.3333, 0.2286], ["H", 0.3333, 1.0, 0.2498], ["H", 0.1667, 0.1667, 0.2498], ["H", 0.3333, 0.5, 0.2498], ["H", 0.5, 0.8333, 0.2498], ["H", 0.6667, 0.6667, 0.2498], ["H", 0.6667, 0.1667, 0.2498], ["H", 0.8333, 0.5, 0.2498], ["H", 0.0, 0.8333, 0.2498], ["H", 1.0, 0.3333, 0.2498], ["La", 0.0813, 0.9817, 0.7938], ["O", 0.8499, 0.1678, 0.6236], ["Mg", 0.1658, 0.5168, 0.6355], ["Mg", 0.4615, 0.6079, 0.763], ["Mg", 0.5095, 0.8476, 0.7458], ["O", 0.2093, 0.5034, 0.8316], ["La", 0.8685, 0.8108, 0.7331], ["La", 0.4352, 0.9715, 0.7963], ["La", 0.5564, 0.1118, 0.7157], ["O", 0.683, 0.0241, 0.7367], ["O", 0.9742, 0.4323, 0.9152], ["O", 0.6333, 0.6439, 0.9078], ["O", 0.3369, 0.6734, 0.6211], ["N", 0.8159, 0.6096, 0.6705], ["Mg", 0.6815, 0.5146, 0.6352], ["N", 0.6571, 0.4971, 0.9708], ["Mg", 0.6635, 0.071, 0.8486], ["O", 0.6008, 0.9869, 0.6747], ["O", 0.9627, 0.2832, 0.7365], ["O", 0.1409, 0.3308, 0.9628], ["O", 0.1321, 0.6007, 0.6702], ["O", 0.263, 0.2129, 0.7849], ["O", 0.473, 0.6472, 0.6746], ["O", 0.1461, 0.8042, 0.9618], ["O", 0.6465, 0.8876, 0.859], ["O", 0.5683, 0.3282, 0.7932], ["Mg", 0.2187, 0.2247, 0.9495], ["N", 0.6776, 0.1228, 0.8093], ["La", 0.3183, 0.0658, 0.8712], ["O", 0.9955, 0.4916, 0.6192], ["O", 0.1481, 0.8131, 0.6234], ["Mg", 0.6964, 0.98, 0.8966], ["O", 0.5118, 0.0361, 0.8765], ["Mg", 0.5122, 0.3264, 0.9441], ["O", 0.8438, 0.6709, 0.6165], ["La", 0.9679, 0.0504, 0.8608], ["La", 0.1537, 0.6645, 0.9254], ["O", 0.1797, 0.3567, 0.6203], ["La", 0.3256, 0.8457, 0.6544], ["Mg", 0.1877, 0.9737, 0.9451], ["Mg", 0.4283, 0.2297, 0.7627], ["O", 0.8069, 0.1741, 0.8774], ["O", 0.1903, 0.7941, 0.8058], ["La", 0.5507, 0.1923, 0.6537], ["N", 0.8476, 0.3444, 0.9722], ["La", 0.9596, 0.6654, 0.8252], ["O", 0.983, 0.0319, 0.7544], ["O", 0.5613, 0.7076, 0.7289], ["O", 0.6438, 0.3338, 0.9166], ["La", 0.1787, 0.2698, 0.7424], ["N", 0.2602, 0.5081, 0.7514], ["O", 0.6776, 0.8395, 0.6223], ["La", 0.157, 0.5752, 0.7868], ["La", 0.5706, 0.5041, 0.7026], ["La", 0.2826, 0.5792, 0.7048], ["N", 0.779, 0.2947, 0.6797], ["La", 0.9146, 0.5327, 0.7026], ["Mg", 0.6958, 0.7552, 0.8743], ["La", 0.676, 0.7873, 0.8099], ["O", 0.7935, 0.4286, 0.8506], ["O", 0.867, 0.751, 0.788], ["N", 0.4063, 0.3051, 0.8635], ["O", 0.0534, 0.7815, 0.7227], ["O", 0.6927, 0.3512, 0.62], ["La", 0.8722, 0.8413, 0.6501], ["La", 0.6405, 0.4669, 0.878], ["La", 0.9929, 0.4111, 0.8669], ["O", 0.3393, 0.0313, 0.687], ["O", 0.3115, 0.6666, 0.9596], ["La", 0.8824, 0.1576, 0.6975], ["O", 0.0435, 0.026, 0.9577], ["Mg", 0.5042, 0.6706, 0.6346], ["O", 0.0169, 0.0199, 0.6204], ["O", 0.7055, 0.0838, 0.9294], ["O", 0.9066, 0.0227, 0.813], ["Mg", 0.6014, 0.8295, 0.6946], ["O", 0.1279, 0.9947, 0.8423], ["N", 0.4793, 0.7856, 0.7865], ["O", 0.807, 0.8996, 0.6918], ["O", 0.3446, 0.1552, 0.9618], ["O", 0.7514, 0.5506, 0.7342], ["N", 0.3994, 0.3044, 0.7256], ["Mg", 0.9833, 0.6432, 0.6375], ["Mg", 0.2547, 0.8994, 0.7224], ["Mg", 0.2933, 0.3679, 0.8887], ["O", 0.4547, 0.3251, 0.6667], ["Mg", 0.0409, 0.187, 0.638], ["O", 0.84, 0.9288, 0.9006], ["La", 0.4139, 0.3919, 0.8173], ["O", 0.1599, 0.9265, 0.9062], ["N", 0.4023, 0.0323, 0.7524], ["La", 0.369, 0.6858, 0.8556], ["Mg", 0.7287, 0.3267, 0.8123], ["O", 0.38, 0.8166, 0.7131], ["N", 0.1323, 0.2392, 0.6783], ["Mg", 0.6492, 0.1763, 0.9025], ["O", 0.5766, 0.5727, 0.7872], ["La", 0.9382, 0.2216, 0.9318], ["La", 0.8308, 0.7891, 0.9373], ["Mg", 0.6665, 0.0012, 0.6358], ["Mg", 0.0043, 0.7597, 0.8867], ["N", 0.4948, 0.0093, 0.6226], ["La", 0.4496, 0.5911, 0.9382], ["O", 0.3152, 0.5712, 0.8967], ["O", 0.3699, 0.3554, 0.9254], ["Mg", 0.8473, 0.3343, 0.6387], ["O", 0.9142, 0.6444, 0.9208], ["N", 0.9071, 0.4865, 0.7934], ["O", 0.0897, 0.2533, 0.8879], ["O", 0.1082, 0.6662, 0.8725], ["N", 0.5048, 0.5026, 0.6213], ["O", 0.5408, 0.6142, 0.8467], ["La", 0.8377, 0.1391, 0.7756], ["Mg", 0.2948, 0.1911, 0.6899], ["Mg", 0.7291, 0.5262, 0.7754], ["Mg", 0.3382, 0.3705, 0.6436], ["Mg", 0.8222, 0.4515, 0.937], ["O", 0.6486, 0.781, 0.9621], ["O", 0.8509, 0.734, 0.8613]]}, "structure_after_r2scan": {"lattice_angstrom": [[9.567, 5.524, 0.0], [-9.567, 5.524, 0.0], [0.0, 0.0, 48.237]], "sites_fractional": [["Ga", 0.0001, 0.5006, 0.5792], ["Ga", 0.166, 0.8354, 0.5839], ["Ga", 0.0037, 0.0035, 0.5832], ["Ga", 0.1732, 0.3428, 0.5816], ["Ga", 0.336, 0.6729, 0.5818], ["Ga", 0.3364, 0.169, 0.5746], ["Ga", 0.5006, 0.5042, 0.584], ["Ga", 0.6697, 0.8347, 0.5826], ["Ga", 0.5005, 0.0042, 0.5844], ["Ga", 0.671, 0.3362, 0.5819], ["Ga", 0.8357, 0.6695, 0.5806], ["Ga", 0.8377, 0.1683, 0.583], ["N", 0.1682, 0.6709, 0.5685], ["N", 0.3319, 0.9992, 0.5685], ["N", 0.1694, 0.1722, 0.5688], ["N", 0.3362, 0.5063, 0.5679], ["N", 0.5041, 0.8382, 0.5691], ["N", 0.5041, 0.3366, 0.5684], ["N", 0.6689, 0.6698, 0.5683], ["N", 0.8363, 0.0022, 0.5693], ["N", 0.6714, 0.1694, 0.5691], ["N", 0.8343, 0.5021, 0.5673], ["N", 0.0036, 0.8388, 0.5687], ["N", 0.0019, 0.3328, 0.5682], ["Ga", 0.1676, 0.6678, 0.5281], ["Ga", 0.3332, 0.9974, 0.5276], ["Ga", 0.165, 0.1672, 0.5275], ["Ga", 0.3342, 0.5014, 0.5281], ["Ga", 0.5009, 0.834, 0.5286], ["Ga", 0.5028, 0.3362, 0.5275], ["Ga", 0.6668, 0.6674, 0.5283], ["Ga", 0.8331, 1.0, 0.5286], ["Ga", 0.6674, 0.1667, 0.5287], ["Ga", 0.8332, 0.5003, 0.5274], ["Ga", 0.0009, 0.8342, 0.5284], ["Ga", 0.9996, 0.3325, 0.5279], ["N", 0.0, 0.5, 0.5146], ["N", 0.1667, 0.8333, 0.5146], ["N", 0.0, 0.0, 0.5146], ["N", 0.1667, 0.3333, 0.5146], ["N", 0.3333, 0.6667, 0.5146], ["N", 0.3333, 0.1667, 0.5146], ["N", 0.5, 0.5, 0.5146], ["N", 0.6667, 0.8333, 0.5146], ["N", 0.5, 0.0, 0.5146], ["N", 0.6667, 0.3333, 0.5146], ["N", 0.8333, 0.6667, 0.5146], ["N", 0.8333, 0.1667, 0.5146], ["Ga", 0.0, 0.5, 0.474], ["Ga", 0.1667, 0.8333, 0.474], ["Ga", 0.0, 0.0, 0.474], ["Ga", 0.1667, 0.3333, 0.474], ["Ga", 0.3333, 0.6667, 0.474], ["Ga", 0.3333, 0.1667, 0.474], ["Ga", 0.5, 0.5, 0.474], ["Ga", 0.6667, 0.8333, 0.474], ["Ga", 0.5, 0.0, 0.474], ["Ga", 0.6667, 0.3333, 0.474], ["Ga", 0.8333, 0.6667, 0.474], ["Ga", 0.8333, 0.1667, 0.474], ["N", 0.1667, 0.6667, 0.4607], ["N", 0.3333, 1.0, 0.4607], ["N", 0.1667, 0.1667, 0.4607], ["N", 0.3333, 0.5, 0.4607], ["N", 0.5, 0.8333, 0.4607], ["N", 0.5, 0.3333, 0.4607], ["N", 0.6667, 0.6667, 0.4607], ["N", 0.8333, 1.0, 0.4607], ["N", 0.6667, 0.1667, 0.4607], ["N", 0.8333, 0.5, 0.4607], ["N", 0.0, 0.8333, 0.4607], ["N", 1.0, 0.3333, 0.4607], ["Ga", 0.1667, 0.6667, 0.4201], ["Ga", 0.3333, 1.0, 0.4201], ["Ga", 0.1667, 0.1667, 0.4201], ["Ga", 0.3333, 0.5, 0.4201], ["Ga", 0.5, 0.8333, 0.4201], ["Ga", 0.5, 0.3333, 0.4201], ["Ga", 0.6667, 0.6667, 0.4201], ["Ga", 0.8333, 1.0, 0.4201], ["Ga", 0.6667, 0.1667, 0.4201], ["Ga", 0.8333, 0.5, 0.4201], ["Ga", 0.0, 0.8333, 0.4201], ["Ga", 1.0, 0.3333, 0.4201], ["N", 0.0, 0.5, 0.4069], ["N", 0.1667, 0.8333, 0.4069], ["N", 0.0, 0.0, 0.4069], ["N", 0.1667, 0.3333, 0.4069], ["N", 0.3333, 0.6667, 0.4069], ["N", 0.3333, 0.1667, 0.4069], ["N", 0.5, 0.5, 0.4069], ["N", 0.6667, 0.8333, 0.4069], ["N", 0.5, 0.0, 0.4069], ["N", 0.6667, 0.3333, 0.4069], ["N", 0.8333, 0.6667, 0.4069], ["N", 0.8333, 0.1667, 0.4069], ["Ga", 0.0, 0.5, 0.3663], ["Ga", 0.1667, 0.8333, 0.3663], ["Ga", 0.0, 0.0, 0.3663], ["Ga", 0.1667, 0.3333, 0.3663], ["Ga", 0.3333, 0.6667, 0.3663], ["Ga", 0.3333, 0.1667, 0.3663], ["Ga", 0.5, 0.5, 0.3663], ["Ga", 0.6667, 0.8333, 0.3663], ["Ga", 0.5, 0.0, 0.3663], ["Ga", 0.6667, 0.3333, 0.3663], ["Ga", 0.8333, 0.6667, 0.3663], ["Ga", 0.8333, 0.1667, 0.3663], ["N", 0.1667, 0.6667, 0.353], ["N", 0.3333, 1.0, 0.353], ["N", 0.1667, 0.1667, 0.353], ["N", 0.3333, 0.5, 0.353], ["N", 0.5, 0.8333, 0.353], ["N", 0.5, 0.3333, 0.353], ["N", 0.6667, 0.6667, 0.353], ["N", 0.8333, 1.0, 0.353], ["N", 0.6667, 0.1667, 0.353], ["N", 0.8333, 0.5, 0.353], ["N", 0.0, 0.8333, 0.353], ["N", 1.0, 0.3333, 0.353], ["H", 0.3333, 1.0, 0.3319], ["H", 0.1667, 0.1667, 0.3319], ["H", 0.3333, 0.5, 0.3319], ["H", 0.5, 0.8333, 0.3319], ["H", 0.6667, 0.6667, 0.3319], ["H", 0.6667, 0.1667, 0.3319], ["H", 0.8333, 0.5, 0.3319], ["H", 0.0, 0.8333, 0.3319], ["H", 1.0, 0.3333, 0.3319], ["Ga", 0.9821, 0.4808, 0.0002], ["Ga", 0.1547, 0.8171, 0.9982], ["Ga", 0.0019, 0.0054, 0.9968], ["Ga", 0.1632, 0.334, 0.9998], ["Ga", 0.3266, 0.6613, 0.9985], ["Ga", 0.3336, 0.1615, 0.0004], ["Ga", 0.5197, 0.4954, 0.0006], ["Ga", 0.6663, 0.8335, 0.9988], ["Ga", 0.4958, 0.9972, 0.0066], ["Ga", 0.6838, 0.351, 0.9958], ["Ga", 0.8105, 0.6485, 0.001], ["Ga", 0.8332, 0.1921, 0.9988], ["N", 0.1573, 0.6541, 0.0123], ["N", 0.3229, 0.9885, 0.0128], ["N", 0.1674, 0.1654, 0.0124], ["N", 0.3416, 0.4984, 0.0107], ["N", 0.4962, 0.8294, 0.0124], ["N", 0.4989, 0.3214, 0.014], ["N", 0.6637, 0.672, 0.0158], ["N", 0.8335, 0.0106, 0.0093], ["N", 0.6587, 0.1665, 0.0133], ["N", 0.8348, 0.5046, 0.0162], ["N", 0.9889, 0.8283, 0.0101], ["N", 0.0042, 0.3325, 0.0161], ["Ga", 0.1645, 0.6641, 0.053], ["Ga", 0.3303, 0.9988, 0.0542], ["Ga", 0.1665, 0.1668, 0.0531], ["Ga", 0.335, 0.4994, 0.0525], ["Ga", 0.4998, 0.8309, 0.0539], ["Ga", 0.5005, 0.3317, 0.0537], ["Ga", 0.6666, 0.6673, 0.0549], ["Ga", 0.8342, 0.0027, 0.0519], ["Ga", 0.6675, 0.1692, 0.0539], ["Ga", 0.8334, 0.5004, 0.055], ["Ga", 0.9974, 0.8323, 0.0523], ["Ga", 0.0009, 0.3336, 0.055], ["N", 0.0, 0.5, 0.0671], ["N", 0.1667, 0.8333, 0.0671], ["N", 0.0, 0.0, 0.0671], ["N", 0.1667, 0.3333, 0.0671], ["N", 0.3333, 0.6667, 0.0671], ["N", 0.3333, 0.1667, 0.0671], ["N", 0.5, 0.5, 0.0671], ["N", 0.6667, 0.8333, 0.0671], ["N", 0.5, 0.0, 0.0671], ["N", 0.6667, 0.3333, 0.0671], ["N", 0.8333, 0.6667, 0.0671], ["N", 0.8333, 0.1667, 0.0671], ["Ga", 0.0, 0.5, 0.1077], ["Ga", 0.1667, 0.8333, 0.1077], ["Ga", 0.0, 0.0, 0.1077], ["Ga", 0.1667, 0.3333, 0.1077], ["Ga", 0.3333, 0.6667, 0.1077], ["Ga", 0.3333, 0.1667, 0.1077], ["Ga", 0.5, 0.5, 0.1077], ["Ga", 0.6667, 0.8333, 0.1077], ["Ga", 0.5, 0.0, 0.1077], ["Ga", 0.6667, 0.3333, 0.1077], ["Ga", 0.8333, 0.6667, 0.1077], ["Ga", 0.8333, 0.1667, 0.1077], ["N", 0.1667, 0.6667, 0.121], ["N", 0.3333, 1.0, 0.121], ["N", 0.1667, 0.1667, 0.121], ["N", 0.3333, 0.5, 0.121], ["N", 0.5, 0.8333, 0.121], ["N", 0.5, 0.3333, 0.121], ["N", 0.6667, 0.6667, 0.121], ["N", 0.8333, 1.0, 0.121], ["N", 0.6667, 0.1667, 0.121], ["N", 0.8333, 0.5, 0.121], ["N", 0.0, 0.8333, 0.121], ["N", 1.0, 0.3333, 0.121], ["Ga", 0.1667, 0.6667, 0.1615], ["Ga", 0.3333, 1.0, 0.1615], ["Ga", 0.1667, 0.1667, 0.1615], ["Ga", 0.3333, 0.5, 0.1615], ["Ga", 0.5, 0.8333, 0.1615], ["Ga", 0.5, 0.3333, 0.1615], ["Ga", 0.6667, 0.6667, 0.1615], ["Ga", 0.8333, 1.0, 0.1615], ["Ga", 0.6667, 0.1667, 0.1615], ["Ga", 0.8333, 0.5, 0.1615], ["Ga", 0.0, 0.8333, 0.1615], ["Ga", 1.0, 0.3333, 0.1615], ["N", 0.0, 0.5, 0.1748], ["N", 0.1667, 0.8333, 0.1748], ["N", 0.0, 0.0, 0.1748], ["N", 0.1667, 0.3333, 0.1748], ["N", 0.3333, 0.6667, 0.1748], ["N", 0.3333, 0.1667, 0.1748], ["N", 0.5, 0.5, 0.1748], ["N", 0.6667, 0.8333, 0.1748], ["N", 0.5, 0.0, 0.1748], ["N", 0.6667, 0.3333, 0.1748], ["N", 0.8333, 0.6667, 0.1748], ["N", 0.8333, 0.1667, 0.1748], ["Ga", 0.0, 0.5, 0.2154], ["Ga", 0.1667, 0.8333, 0.2154], ["Ga", 0.0, 0.0, 0.2154], ["Ga", 0.1667, 0.3333, 0.2154], ["Ga", 0.3333, 0.6667, 0.2154], ["Ga", 0.3333, 0.1667, 0.2154], ["Ga", 0.5, 0.5, 0.2154], ["Ga", 0.6667, 0.8333, 0.2154], ["Ga", 0.5, 0.0, 0.2154], ["Ga", 0.6667, 0.3333, 0.2154], ["Ga", 0.8333, 0.6667, 0.2154], ["Ga", 0.8333, 0.1667, 0.2154], ["N", 0.1667, 0.6667, 0.2286], ["N", 0.3333, 1.0, 0.2286], ["N", 0.1667, 0.1667, 0.2286], ["N", 0.3333, 0.5, 0.2286], ["N", 0.5, 0.8333, 0.2286], ["N", 0.5, 0.3333, 0.2286], ["N", 0.6667, 0.6667, 0.2286], ["N", 0.8333, 1.0, 0.2286], ["N", 0.6667, 0.1667, 0.2286], ["N", 0.8333, 0.5, 0.2286], ["N", 0.0, 0.8333, 0.2286], ["N", 1.0, 0.3333, 0.2286], ["H", 0.3333, 1.0, 0.2498], ["H", 0.1667, 0.1667, 0.2498], ["H", 0.3333, 0.5, 0.2498], ["H", 0.5, 0.8333, 0.2498], ["H", 0.6667, 0.6667, 0.2498], ["H", 0.6667, 0.1667, 0.2498], ["H", 0.8333, 0.5, 0.2498], ["H", 0.0, 0.8333, 0.2498], ["H", 1.0, 0.3333, 0.2498], ["La", 0.0659, 0.9927, 0.7933], ["O", 0.8475, 0.1693, 0.6232], ["Mg", 0.1643, 0.5179, 0.6355], ["Mg", 0.4605, 0.6307, 0.7607], ["Mg", 0.5123, 0.8749, 0.7454], ["O", 0.2275, 0.4894, 0.8349], ["La", 0.8467, 0.8167, 0.7311], ["La", 0.4134, 0.9559, 0.7991], ["La", 0.5152, 0.1376, 0.7212], ["O", 0.6733, 0.0655, 0.7385], ["O", 0.9494, 0.406, 0.913], ["O", 0.6394, 0.6506, 0.9075], ["O", 0.3332, 0.6752, 0.6206], ["N", 0.7738, 0.6138, 0.6746], ["Mg", 0.672, 0.5112, 0.6374], ["N", 0.6526, 0.4964, 0.9709], ["Mg", 0.6573, 0.06, 0.8473], ["O", 0.5946, 0.9943, 0.6743], ["O", 0.9662, 0.3066, 0.7367], ["O", 0.1246, 0.3214, 0.9624], ["O", 0.1136, 0.6148, 0.6667], ["O", 0.2451, 0.2258, 0.7855], ["O", 0.4503, 0.6533, 0.6749], ["O", 0.1526, 0.8043, 0.9605], ["O", 0.6148, 0.8673, 0.8593], ["O", 0.5724, 0.3459, 0.7934], ["Mg", 0.2104, 0.2261, 0.9466], ["N", 0.6568, 0.1193, 0.8091], ["La", 0.3213, 0.078, 0.8714], ["O", 0.9967, 0.4916, 0.6175], ["O", 0.1559, 0.8232, 0.6221], ["Mg", 0.6703, 0.9679, 0.8959], ["O", 0.509, 0.0397, 0.8752], ["Mg", 0.5065, 0.3274, 0.9441], ["O", 0.8446, 0.6644, 0.6185], ["La", 0.9836, 0.037, 0.8644], ["La", 0.1393, 0.6223, 0.9277], ["O", 0.1757, 0.3559, 0.6202], ["La", 0.3281, 0.8528, 0.6548], ["Mg", 0.1848, 0.9726, 0.944], ["Mg", 0.4102, 0.2331, 0.7677], ["O", 0.8005, 0.1631, 0.8757], ["O", 0.1955, 0.7424, 0.816], ["La", 0.5564, 0.1939, 0.6558], ["N", 0.8453, 0.3458, 0.9722], ["La", 0.9565, 0.6581, 0.8257], ["O", 0.9554, 0.0338, 0.7553], ["O", 0.5847, 0.7442, 0.7299], ["O", 0.6327, 0.3293, 0.9165], ["La", 0.1702, 0.268, 0.7399], ["N", 0.2682, 0.5046, 0.7472], ["O", 0.6729, 0.8388, 0.6224], ["La", 0.1615, 0.5475, 0.7894], ["La", 0.5485, 0.5063, 0.7037], ["La", 0.2515, 0.5807, 0.7045], ["N", 0.7857, 0.3118, 0.6777], ["La", 0.8927, 0.5411, 0.7023], ["Mg", 0.6997, 0.7582, 0.8734], ["La", 0.6675, 0.7908, 0.8102], ["O", 0.7851, 0.426, 0.8528], ["O", 0.8566, 0.7347, 0.7903], ["N", 0.3963, 0.3103, 0.864], ["O", 0.0336, 0.7839, 0.7207], ["O", 0.6886, 0.352, 0.6202], ["La", 0.8663, 0.8404, 0.6512], ["La", 0.6299, 0.4679, 0.8779], ["La", 0.9753, 0.3894, 0.8639], ["O", 0.3228, 0.0275, 0.6878], ["O", 0.3135, 0.6601, 0.9607], ["La", 0.8536, 0.1643, 0.7001], ["O", 0.0378, 0.0221, 0.9577], ["Mg", 0.4975, 0.6706, 0.6352], ["O", 0.0133, 0.0222, 0.621], ["O", 0.685, 0.0782, 0.928], ["O", 0.9028, 0.0247, 0.818], ["Mg", 0.5881, 0.8337, 0.6936], ["O", 0.1458, 0.9937, 0.8387], ["N", 0.4736, 0.7942, 0.7852], ["O", 0.7996, 0.9162, 0.6898], ["O", 0.3371, 0.1569, 0.9609], ["O", 0.7324, 0.5529, 0.7353], ["N", 0.4013, 0.2872, 0.7265], ["Mg", 0.0006, 0.65, 0.6358], ["Mg", 0.2346, 0.8928, 0.723], ["Mg", 0.288, 0.3787, 0.8896], ["O", 0.454, 0.326, 0.6673], ["Mg", 0.0387, 0.1891, 0.6398], ["O", 0.8268, 0.9364, 0.9016], ["La", 0.4012, 0.4093, 0.8195], ["O", 0.139, 0.9486, 0.9046], ["N", 0.3647, 0.0229, 0.7566], ["La", 0.3347, 0.6982, 0.857], ["Mg", 0.716, 0.3252, 0.8145], ["O", 0.365, 0.8169, 0.7147], ["N", 0.1442, 0.2563, 0.6784], ["Mg", 0.6529, 0.1846, 0.9], ["O", 0.5549, 0.5799, 0.7863], ["La", 0.9199, 0.1957, 0.93], ["La", 0.8404, 0.7936, 0.9355], ["Mg", 0.6656, 0.003, 0.6359], ["Mg", 0.0152, 0.757, 0.8891], ["N", 0.4967, 0.0148, 0.6224], ["La", 0.4629, 0.604, 0.9383], ["O", 0.3135, 0.5793, 0.8987], ["O", 0.3715, 0.3679, 0.9261], ["Mg", 0.847, 0.338, 0.6371], ["O", 0.9196, 0.6395, 0.9225], ["N", 0.9315, 0.4485, 0.8028], ["O", 0.088, 0.2425, 0.892], ["O", 0.1193, 0.6647, 0.8766], ["N", 0.4993, 0.5031, 0.6218], ["O", 0.5813, 0.6114, 0.845], ["La", 0.8324, 0.1649, 0.7774], ["Mg", 0.2881, 0.1902, 0.6891], ["Mg", 0.6957, 0.5339, 0.7753], ["Mg", 0.3324, 0.3699, 0.6447], ["Mg", 0.8122, 0.4411, 0.9363], ["O", 0.6633, 0.7911, 0.9621], ["O", 0.8773, 0.7607, 0.8644]]}, "definitions": "The barrier for holes is the channel's valence edge less the insulator's, and that for electrons is the insulator's conduction edge less the channel's. By our own rule, the glass's valence edge passes over one filled level for every 20 anions, which in oxides usually puts it 0.2 to 0.7 eV under the highest, and with nitrogen can put it further. Its conduction edge passes over up to as many empty levels that are spread over fewer than ten atoms.", "run_times": ["r²SCAN and HSE06 on the channel's crystal (4 atoms): 11 s on 16 vCPUs (Intel Xeon).", "melt, quench and vibrations of the glass with PET-MAD, 6 runs (107 atoms): 870 to 926 s each on 4 vCPUs (Intel Xeon).", "r²SCAN relaxation of the glass in the DFT code, 6 runs (107 atoms): 137 to 635 s each on 16 vCPUs (AMD EPYC, Intel Xeon).", "levels of the glass in the DFT code, once with HSE06 and twice with dielectric-dependent PBE0, 6 runs (107 atoms): 282 to 725 s each on 16 vCPUs (AMD EPYC, Intel Xeon).", "melt and quench of the insulator on the channel with PET-MAD, 10 runs (287 atoms): 1,239 to 2,143 s each on 16 vCPUs (AMD EPYC).", "r²SCAN relaxation of the stack in the DFT code, 10 runs (377 atoms): 471 to 1,457 s each on 16 vCPUs (AMD EPYC, Intel Xeon)."]}